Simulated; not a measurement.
{"formula": "AgBSe2", "space_group": "Pna2_1", "property": "band gap", "method": {"name": "HSE06, without phonons or spin–orbit coupling, but for the values that name the coupling", "program": "dft", "known_error": "In our tests on 80 compounds of Cu or Ag, HSE06 missed the measured gap by 0.35 eV on average, and was usually too narrow."}, "caution": "The crystal's structure or ground state is in some doubt; see the notes after the results.", "values": {"band_gap_eV": 2.74, "gap_type": "direct", "valence_top_at": "Γ", "conduction_bottom_at": "Γ", "least_direct_gap_eV": 2.74, "band_gap_with_spin_orbit_eV": 2.7}, "structure": {"cell": {"a": 6.213, "b": 8.016, "c": 6.216}, "sites": [["Ag", "4a", 0.0788, 0.1184, 0], ["B", "4a", 0.0525, 0.6249, 0.006], ["Se", "4a", 0.0318, 0.5908, 0.6674], ["Se", "4a", 0.1209, 0.1633, 0.5877]], "relaxed_in": "r²SCAN", "starting_structure": "a calculated one from the Alexandria database"}, "ground_state": {"method": "r²SCAN", "program": "dft", "energy_above_hull_meV_per_atom": 71, "band_gap_eV": 2.14, "magnetic_order": "none"}, "notes_on_the_results": {"notes": ["The gap with spin–orbit coupling is HSE06's, less the 0.04 eV that the coupling takes from the gap in r²SCAN on this structure.", "The remaining notes are on the crystal's structure and ground state.", "Another structure of this formula, one built by analogy with a form of CuBSe₂, in space group I-42d, lies 17 meV per atom below the crystal."]}, "run_times": {"this_property": ["HSE06 single point with band energies (16 atoms, 36 k-points, bands at 7 k-points): 68 s on 16 vCPUs (Intel Xeon).", "r²SCAN+SOC single point with band energies (16 atoms, 36 k-points, with a search for the band edges over many further k-points): 2.5 min on 16 vCPUs (Intel Xeon).", "Together these used 58 vCPU-minutes.", "Of these, the runs added for a study of the band edges with spin–orbit coupling (methods run: r²SCAN+SOC) used 40 vCPU-minutes.", "A calculation may also rest on runs that weren't added for it."]}}